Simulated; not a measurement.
{"formula": "SrCaMgAsP", "space_group": "Cmc2_1", "property": "band gap", "method": {"name": "HSE06, without phonons or spin–orbit coupling, but for the values that name the coupling", "program": "dft", "known_error": "In our tests on 150 semiconductors to which it gave 1 to 4 eV, HSE06 missed the measured gap by 0.3 eV on average, and was up to about 1 eV too narrow in ionic ones."}, "notes": ["Coordinates of k are in the reciprocal axes of the conventional cell."], "values": {"band_gap_eV": 1.77, "gap_type": "indirect", "valence_top_at": "Γ", "conduction_bottom_at": "zone-boundary point k = (0, 1, 0)", "least_direct_gap_eV": 1.97, "least_direct_gap_at": "zone-boundary point k = (0, 1, 0)", "band_gap_with_spin_orbit_eV": 1.73}, "structure": {"cell": {"a": 4.305, "b": 16.632, "c": 7.163}, "sites": [["Sr", "4a", 0, 0.2038, 0], ["Ca", "4a", 0, 0.0328, 0.3295], ["Mg", "4a", 0, 0.4041, 0.1667], ["As", "4a", 0, 0.4405, 0.5368], ["P", "4a", 0, 0.168, 0.5753]], "relaxed_in": "r²SCAN+rVV10", "starting_structure": "a calculated one from the Open Quantum Materials Database"}, "ground_state": {"method": "r²SCAN+rVV10", "program": "dft", "energy_above_hull_meV_per_atom": 1, "band_gap_eV": 1.47, "magnetic_order": "none"}, "notes_on_the_results": {"notes": ["The gap with spin–orbit coupling is HSE06's, less the 0.04 eV that the coupling takes from the gap in r²SCAN on this structure."]}, "run_times": {"this_property": ["HSE06 single point with band energies (10 atoms, 80 k-points, bands at 1 k-point): 39 s on 16 vCPUs (AMD EPYC).", "r²SCAN single point, 2 runs (10 atoms): 16 s (48 k-points) and 21 s (162 k-points) on 4 vCPUs (AMD EPYC).", "r²SCAN single point with band energies, 2 runs (10 atoms, 48 k-points): 20 s (bands at 8 k-points) and 29 s (bands at 67 k-points) on 4 vCPUs (AMD EPYC).", "r²SCAN+SOC single point with band energies (10 atoms, 48 k-points, with a search for the band edges over many further k-points): 45 s on 16 vCPUs (AMD EPYC).", "Together these used 28 vCPU-minutes.", "Of these, the runs added for a study of the band edges with spin–orbit coupling (methods run: r²SCAN, r²SCAN+SOC) used 18 vCPU-minutes.", "A calculation may also rest on runs that weren't added for it."]}}